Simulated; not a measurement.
{"formula": "K3La2NpS6", "space_group": "C2/m", "property": "electric field gradients and quadrupole couplings", "method": {"name": "r²SCAN+rVV10", "program": "dft", "known_error": "In our tests on 74 crystals, none a known magnet or with a U, 83 quadrupole couplings lay typically 10% from the measured ones, but small ones can be far off, and in four salts with nearly degenerate d orbitals Fe's Mössbauer splittings were mostly 1.6 to 3 times too large."}, "notes": ["The gradients are for atoms at rest. Vzz is the tensor's principal value of largest size. A coupling is the size of eQVzz/h, for the isotope's tabulated quadrupole moment Q (Stone, IAEA, INDC(NDS)-0833, 2021). A site's number counts its element's sites in the structure's order.", "Spin–orbit coupling is left out, which can move the gradients at and beside Np. In our tests it moved some heavy elements' by next to nothing, and Bi's in Bi₂Se₃ by over half.", "The gradients are those of the magnetic state, whose order, uneven filling of the orbitals or slight distortion can give a site a gradient or an asymmetry that the structure's symmetry forbids. Where it makes a site's atoms differ, the largest is given. An NQR line leaves out the hyperfine field of that order, which would split it.", "The remaining notes are on the crystal's structure and ground state.", "A partly filled 5f shell has several states in r²SCAN, and a calculation can end in one that is up to 0.1 eV per atom above the lowest, with another gap and another ranking of the magnetic orders.", "The ground state's moments on neptunium are the spins alone, without the orbital moments that spin–orbit coupling brings. The real moments on neptunium, and their order, may be quite different, or they may vanish.", "r²SCAN puts the filled 5f levels of neptunium too high and the empty ones too low, so the real gap may be much wider than r²SCAN's.", "r²SCAN+rVV10 can choose the wrong magnetic order, or give one to a crystal that really has none."], "values": {"sites": {"K1": {"Vzz_1e21_V_per_m2": -1.27, "asymmetry": 0.17, "isotope": "39K", "quadrupole_coupling_size_MHz": 1.86, "highest_NQR_line_MHz": 0.933}, "K2": {"Vzz_1e21_V_per_m2": -1.22, "asymmetry": 0.04, "isotope": "39K", "quadrupole_coupling_size_MHz": 1.78, "highest_NQR_line_MHz": 0.891}, "La": {"Vzz_1e21_V_per_m2": 6.17, "asymmetry": 0.0, "Vzz_axis": "at 58° to its shortest bond (to S)", "isotope": "139La", "quadrupole_coupling_size_MHz": 30.7, "highest_NQR_line_MHz": 6.59}, "Np": {"Vzz_1e21_V_per_m2": null}, "S1": {"Vzz_1e21_V_per_m2": 0.67, "asymmetry": 0.37, "isotope": "33S", "quadrupole_coupling_size_MHz": 1.13, "highest_NQR_line_MHz": 0.579}, "S2": {"Vzz_1e21_V_per_m2": 0.7, "asymmetry": 0.38, "isotope": "33S", "quadrupole_coupling_size_MHz": 1.17, "highest_NQR_line_MHz": 0.598}}}, "structure": {"cell": {"a": 7.33, "b": 12.698, "c": 7.653, "beta": 108.62}, "sites": [["K", "2a", 0, 0, 0], ["K", "4g", 0, 0.3325, 0], ["La", "4h", 0, 0.1665, 0.5], ["Np", "2d", 0, 0.5, 0.5], ["S", "4i", 0.243, 0, 0.7104], ["S", "8j", 0.2338, 0.3364, 0.7105]], "relaxed_in": "r²SCAN+rVV10", "starting_structure": "a calculated one from the Alexandria database"}, "ground_state": {"method": "r²SCAN+rVV10", "program": "dft", "energy_above_hull_meV_per_atom": null, "magnetic_order": "antiferromagnetic"}, "notes_on_the_results": {"notes": ["In 10²¹ V/m², Vzz comes out as +15.4 (asymmetry 0.01) at Np. That isn't given as a value, since the f shell may be partly filled, and this calculation can't be relied on for which of its orbitals are filled.", "The remaining notes are on the crystal's structure and ground state.", "The spins lie 7.3 Å or more apart and hardly couple, so they would be paramagnetic at all but the lowest temperatures.", "The gap can differ in other magnetic orders that lie close in energy.", "The f electrons can settle in several states here, and a plain start needn't reach the lowest. So after a first relaxation and search of the magnetic orders, the DFT code searched for it, on coarse settings and with no symmetry imposed. The r²SCAN+rVV10 structure and order were then found again, starting from that search's orbitals. A lower state may still exist, as in a larger cell. The crystal isn't compared with competing phases, since their orbitals weren't searched in that way. The ground state wasn't run with spin–orbit coupling."]}, "run_times": {"this_property": ["r²SCAN+rVV10 single point with electric field gradients (24 atoms, 90 k-points, spin-polarised): 3.1 min on 16 vCPUs (Intel Xeon)."]}}